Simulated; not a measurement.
{"formula": "BaCu2GeS4", "space_group": "P3_121", "property": "relaxed structure and ground state", "method": {"name": "B3LYP", "program": "dft", "in_general": "The crystal is relaxed with density functional theory in a plane-wave PAW code, using B3LYP, a hybrid functional that was fitted to molecules, with a fifth of exact exchange, with spin. DFT starts from a learned potential's guess (PET-MAD or PET-OMat) where that lies near the starting structure, and from the starting structure too where the guess goes far. A few collinear magnetic orders are tried wherever a moment survives, and the relaxation keeps the starting symmetry unless such an order lowers it. All this is at 0 K, for perfectly ordered crystals, without zero-point energy, spin–orbit coupling, a Hubbard U or long-range dispersion forces. Here r²SCAN relaxes each crystal first and searches its magnetic orders. B3LYP then relaxes it again on a coarser k-mesh, and its energy is corrected to the usual mesh by the change that r²SCAN shows between the two. In HSE06, where we tested it, that leaves an error of about 2 meV per atom in an insulator, and up to 20 in a metal. Where both functionals give a crystal no moments and a gap of over 0.15 eV, and r²SCAN shows that the coarser mesh displaces its structure, that is corrected in the same way."}, "values": {"volume_Å3_per_atom": 23.14, "density_g_per_cm3": 4.17, "formation_energy_eV_per_atom": -0.996, "band_gap_eV": 2.49, "least_direct_gap_eV": 2.52, "magnetic_order": "none"}, "structure": {"cell": {"a": 6.365, "c": 15.83}, "sites": [["Ba", "3a", 0.4319, 0, "1/3"], ["Cu", "6c", 0.0739, 0.4161, 0.4228], ["Ge", "3b", 0.285, 0, "5/6"], ["S", "6c", 0.044, 0.5207, 0.0543], ["S", "6c", 0.0902, 0.7617, 0.4972]], "relaxed_in": "B3LYP", "starting_structure": "a measured one from the Crystallography Open Database", "before_relaxation": {"space_group": "P3_1", "cell": {"a": 6.215, "c": 15.534}, "sites": [["Ba", "3a", 0, 0.4363, 0], ["Cu", "3a", 0.0746, 0.4109, 0.7561], ["Cu", "3a", 0.4083, 0.075, 0.9097], ["Ge", "3a", 0, 0.286, 0.4991], ["S", "3a", 0.0379, 0.5199, 0.3892], ["S", "3a", 0.0931, 0.7626, 0.8316], ["S", "3a", 0.3298, 0.2375, 0.5051], ["S", "3a", 0.5166, 0.037, 0.2816]]}}, "measured": ["Measured at an unlisted temperature, in space group P3_1: a = 6.215 Å and c = 15.534 Å (Zeitschrift für Naturforschung B 34, 386, 1979; COD 7221250). The relaxed volume is 6.9% larger. The relaxed crystal is more symmetric than the measured one: its cell's shape differs by strains of up to 0.3%, and its atoms are displaced by up to 0.06 Å."], "notes_on_the_results": {"notes": ["Relaxed BaCu₂GeS₄: space group P3_121, 24 atoms in the primitive cell, 23.14 Å³ per atom, 4.17 g/cm³", "The crystal began in space group P3_1 with 24 atoms in the primitive cell, and ended within 0.03 Å of this higher symmetry.", "Neighbours: Ba has 8 S at 3.23 to 3.31 Å. Cu has 4 S at 2.38 to 2.49 Å [CuS₄, with angles of 96 to 133°]. Ge has 4 S at 2.25 Å [GeS₄ tetrahedron, angles 106 to 116°]. S1 has 1 Ge at 2.25 Å, 2 Cu at 2.38 and 2.49 Å and 2 Ba at 3.30 and 3.31 Å. S2 has 1 Ge at 2.25 Å, 2 Cu at 2.39 and 2.45 Å and 2 Ba at 3.23 and 3.28 Å. The shortest Ba–Cu distance is 3.54 Å and Cu–Ge 3.74 Å.", "DFT ends in this structure both from the starting structure and from a learned potential's guess. Those two relaxations were in r²SCAN, from whose result B3LYP went on.", "Formation energy: −0.996 eV per atom, from bcc Ba (space group Im-3m), fcc Cu (space group Fm-3m), Ge (space group Fd-3m) and orthorhombic S₈ (space group Fddd).", "Magnetism: no moments.", "r²SCAN had relaxed the crystal to 21.63 Å³ per atom.", "The first relaxation, in r²SCAN, raised the starting structure's symmetry, so B3LYP began with the higher symmetry.", "Band gap (B3LYP): 2.49 eV, indirect, from A to Γ. At their nearest, the two edges' k-points lie 0.20 Å⁻¹ apart. The least direct gap is 2.52 eV, at Γ. On this structure r²SCAN's gap is 1.28 eV, and its least direct gap is 1.30 eV."], "on_the_method": {"caveats": ["It was published in P3₁, but has P3₁21 within 0.1 Å."]}}, "run_times": {"this_calculation": ["The learned potential PET-MAD, first guess at the structure, which DFT may not use (24 atoms): 11 s on 4 vCPUs (Intel Xeon).", "r²SCAN single point, 2 runs (24 atoms, 32 k-points, spin-polarised): 11 to 16 s each on 16 vCPUs (AMD EPYC).", "r²SCAN single point, 3 runs (24 atoms): from 16 s (9 k-points) to 42 s (72 k-points) on 4 vCPUs (AMD EPYC), summing to 85 s.", "r²SCAN relaxation, 2 runs (24 atoms): 9 s (12 k-points, 4 steps) and 16 s (32 k-points, 7 steps) on 16 vCPUs (AMD EPYC).", "B3LYP relaxation (24 atoms, 9 k-points, 5 steps): 63 s on 16 vCPUs (AMD EPYC).", "r²SCAN single point with band energies (24 atoms, 36 k-points, bands at 33 k-points): 34 s on 16 vCPUs (Intel Xeon).", "r²SCAN single point with band energies (24 atoms, 36 k-points, bands at 7 k-points): 36 s on 4 vCPUs (AMD EPYC).", "B3LYP single point with band energies (24 atoms, 36 k-points, bands at 3 k-points): 3.7 min on 16 vCPUs (AMD EPYC).", "Together these used 1.8 vCPU-hours."]}}